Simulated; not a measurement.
{"formula": "ScNbSnC", "space_group": "P-3m1", "property": "band gap", "method": {"name": "HSE06, without phonons or spin–orbit coupling", "program": "dft", "known_error": "In our tests HSE06 closed several narrow gaps, of up to 0.3 eV, and an optical one of 0.75 eV. A zero can also be false where the real crystal has a lower symmetry."}, "caution": "The crystal's structure or ground state is in some doubt; see the notes after the results.", "values": {"band_gap_eV": 0.0, "band_gap_with_spin_orbit_eV": null}, "structure": {"cell": {"a": 3.306, "c": 14.313}, "sites": [["Sc", "2d", "1/3", "2/3", 0.085], ["Nb", "2d", "1/3", "2/3", 0.4208], ["Sn", "2d", "1/3", "2/3", 0.7408], ["C", "1a", 0, 0, 0], ["C", "1b", 0, 0, 0.5]], "relaxed_in": "r²SCAN", "starting_structure": "a calculated one from the Open Quantum Materials Database"}, "ground_state": {"method": "r²SCAN", "program": "dft", "energy_above_hull_meV_per_atom": 65, "band_gap_eV": 0.0, "band_gap_with_spin_orbit_eV": 0.0, "magnetic_order": "none"}, "notes_on_the_results": {"notes": ["HSE06 with spin–orbit coupling wasn't run, since so plain a metal would have no gap with it either.", "The remaining notes are on the crystal's structure and ground state.", "Another structure of this formula, one from OQMD in space group P6_3mc, lies 47 meV per atom below the crystal."]}, "run_times": {"this_property": ["HSE06 single point with band energies (8 atoms, 144 k-points, bands at 9 k-points): 26 s on 16 vCPUs (Intel Xeon)."]}}